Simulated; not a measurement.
{"formula": "Ba2AgIrO6", "space_group": "Fm-3m", "property": "magnetic moments under pressure", "method": {"name": "r²SCAN, from cells of slightly less and more volume with the shape and atoms relaxed, at 0 K", "program": "dft", "known_error": "In our tests of r²SCAN on three strongly magnetic metals, the net moment's fall with pressure was within 12% of the measured one in two of them, but three times too small in YFe₂, and in 29 crystals whose d ln m/d ln V was 1 or more, another meta-GGA found no magnetic order in half, and typically differed by a factor of two in the rest."}, "notes": ["The values leave out spin–orbit coupling.", "The remaining notes are on the crystal's structure and ground state.", "Without a U, r²SCAN can turn an insulating oxide or halide with moments into a metal.", "The magnetic orders were compared without spin–orbit coupling, which is strong on Ir, and can change which is lowest.", "r²SCAN can give a metal moments that are too large, or that the real one lacks, and can choose the wrong order."], "caution": "The crystal's structure or ground state is in some doubt; see the notes after the results.", "values": {"log_moment_slope_with_log_volume": null, "hydrostatic_bulk_modulus_GPa": 105}, "structure": {"cell": {"a": 8.321}, "sites": [["Ag", "4a", 0, 0, 0], ["Ba", "8c", 0.25, 0.25, 0.25], ["Ir", "4b", 0.5, 0.5, 0.5], ["O", "24e", 0.2685, 0, 0]], "relaxed_in": "r²SCAN", "starting_structure": "a calculated one from the Alexandria database"}, "ground_state": {"method": "r²SCAN", "program": "dft", "energy_above_hull_meV_per_atom": 40, "magnetic_order": "ferromagnetic", "kind_of_order_is_decided_in_this_method": false}, "notes_on_the_results": {"notes": ["With 2% less and more volume (steps of 0.02 in ln V), and the shape and atoms relaxed, in the same magnetic order, the pressure changes by +2.18 and −2.02 GPa, which is a bulk modulus of 105 GPa.", "The remaining notes are on the crystal's structure and ground state.", "The magnetic order is undecided, since the lowest states are too close to rank with confidence."]}, "run_times": {"this_property": ["r²SCAN relaxation in a fixed cell, 3 runs (10 atoms, 9×9×9 k-mesh, spin-polarised): from 9 s to 11 s (both of those: 3 steps) on 16 vCPUs (AMD EPYC), summing to 29 s."]}}